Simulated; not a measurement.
{"formula": "Ga2SnGeS6", "space_group": "Fdd2", "property": "relaxed structure and ground state", "method": {"name": "B3LYP", "program": "dft", "in_general": "The crystal is relaxed with density functional theory in a plane-wave PAW code, using B3LYP, a hybrid functional that was fitted to molecules, with a fifth of exact exchange, with spin. DFT starts from a learned potential's guess (PET-MAD or PET-OMat) where that lies near the starting structure, and from the starting structure too where the guess goes far. A few collinear magnetic orders are tried wherever a moment survives, and the relaxation keeps the starting symmetry unless such an order lowers it. All this is at 0 K, for perfectly ordered crystals, without zero-point energy, spin–orbit coupling, a Hubbard U or long-range dispersion forces. Here r²SCAN relaxes each crystal first and searches its magnetic orders. B3LYP then relaxes it again on a coarser k-mesh, and its energy is corrected to the usual mesh by the change that r²SCAN shows between the two. In HSE06, where we tested it, that leaves an error of about 2 meV per atom in an insulator, and up to 20 in a metal. Where both functionals give a crystal no moments and a gap of over 0.15 eV, and r²SCAN shows that the coarser mesh displaces its structure, that is corrected in the same way."}, "values": {"volume_Å3_per_atom": 26.62, "density_g_per_cm3": 3.26, "formation_energy_eV_per_atom": -0.576, "band_gap_eV": 2.24, "least_direct_gap_eV": 2.24, "magnetic_order": "none"}, "structure": {"cell": {"a": 7.403, "b": 46.957, "c": 12.253}, "sites": [["Ga", "16b", 0.0023, 0.1845, 0], ["Ga", "16b", 0.0271, 0.1325, 0.2247], ["Sn", "16b", 0.0497, 0.3262, 0.0794], ["Ge", "8a", 0, 0, 0.3107], ["Ge", "8a", 0, 0, 0.8017], ["S", "16b", -0.0001, 0.0392, 0.209], ["S", "16b", 0.0083, 0.37, 0.9138], ["S", "16b", -0.0113, 0.1458, 0.8949], ["S", "16b", 0.007, 0.2538, 0.1679], ["S", "16b", 0.0069, 0.0385, 0.6909], ["S", "16b", 0.1005, 0.1782, 0.1749]], "relaxed_in": "B3LYP", "starting_structure": "a calculated one from the Materials Project", "before_relaxation": {"space_group": "Fdd2", "cell": {"a": 7.259, "b": 45.747, "c": 12.06}, "sites": [["Ga", "16b", 0.0099, 0.183, 0], ["Ga", "16b", 0.0344, 0.1339, 0.2278], ["Sn", "16b", 0.0325, 0.3236, 0.0823], ["Ge", "8a", 0, 0, 0.3041], ["Ge", "8a", 0, 0, 0.7956], ["S", "16b", 0.0023, 0.0402, 0.2004], ["S", "16b", 0.0024, 0.3684, 0.9187], ["S", "16b", 0.0046, 0.1435, 0.8942], ["S", "16b", 0.0065, 0.2548, 0.1655], ["S", "16b", 0.0135, 0.0392, 0.6837], ["S", "16b", 0.0911, 0.1813, 0.1804]]}}, "notes_on_the_results": {"notes": ["Relaxed Ga₂SnGeS₆: space group Fdd2, 40 atoms in the primitive cell, 26.62 Å³ per atom, 3.26 g/cm³", "Neighbours: Ga1 and Ga2 have 4 S at 2.23 to 2.38 Å [GaS₄ tetrahedron, angles 96 to 122°]. Sn has 4 S at 2.84 to 3.18 Å [SnS₄, all to one side, with angles of 75 to 142°; 2 more S at 3.48 to 3.58 Å]. Ge1 and Ge2 have 4 S at 2.22 to 2.32 Å [GeS₄ tetrahedron, angles 104 to 117°]. S1 has 1 Ge at 2.22 Å, 1 Ga at 2.30 Å (Ge–S–Ga 109°) and 1 Sn at 3.18 Å. S2 and S6 have 2 Ga at 2.28 to 2.33 Å (103 to 107° apart) and 1 Sn at 2.85 to 2.91 Å. S3 has 2 Ga at 2.23 and 2.28 Å (105° apart). S4 has 2 Ge at 2.30 and 2.32 Å (107° apart). S5 has 1 Ge at 2.26 Å, 1 Ga at 2.38 Å (Ge–S–Ga 103°) and 1 Sn at 2.84 Å. The shortest Ga–Sn distance is 3.49 Å, Ga–Ga 3.57 Å, Ga–Ge 3.64 Å, Ge–Ge 3.70 Å and Sn–Ge 3.89 Å.", "DFT ends in this structure both from the starting structure and from a learned potential's guess. Those two relaxations were in r²SCAN, from whose result B3LYP went on.", "Formation energy: −0.576 eV per atom, from α-Ga (space group Cmce), grey Sn (space group Fd-3m), Ge (space group Fd-3m) and orthorhombic S₈ (space group Fddd).", "Magnetism: no moments.", "r²SCAN had relaxed the crystal to 24.42 Å³ per atom.", "Band gap (B3LYP): 2.24 eV, direct, at Γ. On this structure r²SCAN's gap is 1.24 eV, and direct."]}, "run_times": {"this_calculation": ["The learned potential PET-MAD, first guess at the structure, which DFT may not use (40 atoms): 12 s on 4 vCPUs (Intel Xeon).", "r²SCAN single point, 4 runs (40 atoms): from 34 s to 60 s (both of those: 15 k-points, spin-polarised) on 16 vCPUs, summing to 3.0 min.", "r²SCAN single point (40 atoms, 9 k-points): 20 s on 4 vCPUs (AMD EPYC).", "r²SCAN relaxation, 2 runs (40 atoms, 7 steps): 43 s (9 k-points) and 57 s (15 k-points) on 16 vCPUs.", "B3LYP relaxation (40 atoms, 9 k-points, 9 steps): 3.2 min on 32 vCPUs (Intel Xeon).", "r²SCAN single point with band energies, 3 runs (40 atoms, 12 k-points): from 14 s (bands at 6 k-points) to 74 s (bands at 42 k-points) on 16 vCPUs, summing to 1.9 min.", "B3LYP single point (40 atoms, 9 k-points): 69 s on 32 vCPUs (AMD EPYC).", "Together these used 4.1 vCPU-hours."]}}